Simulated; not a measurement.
{"formula": "CsPdNpSe3", "space_group": "Cmcm", "property": "orbital make-up of the electronic states", "method": {"name": "r²SCAN+rVV10, with Löwdin's projections of the states", "program": "our DFT code", "known_error": "In our tests on 61 crystals, our DFT code and VASP agreed within 0.05 eV on a centre and 1 point on a share nine times in ten, but another choice of orbitals often changes a share by 10 to 60% of itself, and typically moves a centre by 0.1 eV, or by 0.3 for an early metal's d and 0.7 for a metal's p."}, "notes": ["Our DFT code projects the states on free atoms' orbitals, made orthogonal by Löwdin's method, and our own script averages over energy, so counts and shares are approximate.", "A shell's centre is the mean energy of the middle 80% of its filled states, over all its element's atoms, and its marks are the means around their 10% and 90% points. Its count includes its share of the bonds, so a formally empty shell has one too.", "Energies are from the Fermi level, and states are counted down to −12 eV, or −17 for Cs 5p, Np 6d and Se 4p. A shell may have gaps between its marks, so its centre is a mean and needn't be a level. Weight in a distant band can pull a mark far out, and the centre too.", "In reality the 5f states of Np are much changed by spin–orbit coupling and by correlation, which are left out, so their figures are only a rough guide.", "Densities of states are of both spins, and are converged to about 5%, except beside narrow peaks and in dips. Those at the Fermi level are averaged over about 0.1 eV, so beside a steep edge they take in its tail.", "The empty d shell of Cs isn't projected on, though those of Ca, Sr and Ba are. So the other atoms' figures take in part of that weight, and can read up to about a fifth higher than they would beside one of those three.", "The rest of the states lies in shells that aren't named, such as most elements' outer s, or in no orbital, as between the atoms. Most metals' empty p shells aren't projected on, so their neighbours' counts and shares take in part of that weight.", "The d shell of Np is wide enough to take in part of the neighbours' states, so its weight in the filled states and at the Fermi level can be too high.", "These states are calculated without spin–orbit coupling, which would split Cs 5p and Se 4p.", "The remaining notes are on the crystal's structure and ground state.", "A partly filled 5f shell has several states in r²SCAN, and a calculation can end in one that is up to 0.1 eV per atom above the lowest, with another gap and another ranking of the magnetic orders.", "The ground state's moments on neptunium are the spins alone, without the orbital moments that spin–orbit coupling brings. The real moments on neptunium, and their order, may be quite different, or they may vanish.", "r²SCAN puts the filled 5f levels of neptunium too high and the empty ones too low, which can close a gap, and then makes its magnetic order unreliable.", "r²SCAN+rVV10 can give a metal moments that are too large, or that the real one lacks, and can choose the wrong order."], "caution": "The crystal's structure or ground state is in some doubt; see the notes after the results.", "structure": {"cell": {"a": 4.065, "b": 15.798, "c": 10.707}, "sites": [["Cs", "4c", 0, 0.2573, 0.25], ["Pd", "4c", 0, 0.5399, 0.25], ["Np", "4a", 0, 0, 0], ["Se", "4c", 0, 0.9459, 0.25], ["Se", "8f", 0, 0.3776, 0.5473]], "relaxed_in": "r²SCAN+rVV10", "starting_structure": "a calculated one from the Alexandria database"}, "values": {"filled_shells": {"Cs 5p": {"electrons_per_atom": 6.0, "centre_eV": -8.52, "lower_mark_eV": -8.9, "upper_mark_eV": -8.1}, "Pd 4d": {"electrons_per_atom": 9.1, "centre_eV": -2.58, "lower_mark_eV": -4.2, "upper_mark_eV": -0.6}, "Np 6d": {"electrons_per_atom": 2.4, "centre_eV": null, "lower_mark_eV": null, "upper_mark_eV": -1.0}, "Np 5f": {"electrons_per_atom": 4.0, "centre_eV": -0.88, "lower_mark_eV": -2.0, "upper_mark_eV": -0.3}, "Se 4p": {"electrons_per_atom": 4.5, "centre_eV": -2.68, "lower_mark_eV": -4.4, "upper_mark_eV": -0.7}}, "states_at_the_fermi_level_per_eV_per_atom": 0.43, "mean_states_per_eV_per_atom_in_ranges_from_the_fermi_level": {"−1.5 to 0 eV": 1.04, "−0.3 to 0 eV": 0.58, "0 to 0.3 eV": 0.41, "0 to 1.5 eV": 0.48}, "shares_at_the_fermi_level_percent": {"Se 4p": 36, "Np 5f": 29, "Pd 4d": 27, "Np 6d": 6, "the rest": 3}, "states_at_the_fermi_level_per_eV_per_atom_of_its_element": {"Pd 4d": 0.69, "Np 6d": 0.15, "Np 5f": 0.74, "Se 4p": 0.31}}, "ground_state": {"method": "r²SCAN+rVV10", "program": "our DFT code", "energy_above_hull_meV_per_atom": 36, "magnetic_order": "ferrimagnetic", "kind_of_order_is_decided_in_this_method": false}, "notes_on_the_results": {"notes": ["Part of Np 6d lies far down, among the s bands, which pull its lower mark down to −12.7 eV, and can pull its centre too, which comes out at −3.92 eV, so neither is given as a value.", "Within 1.5 eV of the Fermi level the density of states, per eV and atom and averaged over about 0.1 eV, is highest (1.60) at −0.90 eV. It stays above half of that from −1.08 to −0.28 eV. Within 1.5 eV of the Fermi level it is lowest (0.10) at +0.90 eV.", "The remaining notes are on the crystal's structure and ground state.", "The magnetic order is undecided, since the lowest states are too close to rank with confidence.", "The magnetic order is in doubt, since the runs that ranked the orders may have filled the orbitals differently."]}, "run_times": {"this_property": ["Our DFT code, r²SCAN+rVV10 single point with density of states (12 atoms, 324 k-points, 1,734-point k-mesh for the density of states, spin-polarised): 7.7 min on 32 vCPUs (Intel Xeon)."]}}